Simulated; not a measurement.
{"formula": "LuBi2O4Br", "space_group": "P4/mmm", "property": "elastic stiffness", "method": {"name": "r²SCAN, from the stresses under strains of about 1% with the atoms relaxed, at 0 K", "program": "dft", "known_error": "In our tests of r²SCAN on semiconductors and insulators without moments, the bulk modulus was typically 6% from the measured one (167 crystals), and the shear modulus 4%, mostly too high (57)."}, "notes": ["The constants are the independent ones, in Voigt's notation, with x along a and y in the plane of a and b.", "The first three moduli are a polycrystal's, as Hill's means of Reuss's and Voigt's bounds, and they give the sound speeds and the Debye temperature. The hydrostatic bulk modulus is a single crystal's, in the limit of zero pressure. The minimum conductivity is Cahill's estimate of what vibrations alone would carry in the same solid fully disordered, at high temperature, and isn't the crystal's.", "An elastically stable crystal can still have unstable vibrations.", "The values leave out spin–orbit coupling.", "The remaining notes are on the crystal's structure and ground state.", "The gap in r²SCAN is typically 20 to 30% too narrow, by our tests.", "With spin–orbit coupling a gap in r²SCAN is usually too narrow, so it needn't be nearer the real one than the gap without."], "structure": {"cell": {"a": 3.848, "c": 9.24}, "sites": [["Lu", "1a", 0, 0, 0], ["Bi", "2h", 0.5, 0.5, 0.2662], ["O", "4i", 0, 0.5, 0.1453], ["Br", "1b", 0, 0, 0.5]], "relaxed_in": "r²SCAN", "starting_structure": "a measured one from the Crystallography Open Database"}, "values": {"bulk_modulus_GPa": 77.0, "shear_modulus_GPa": 43.4, "young_modulus_GPa": 110, "poisson_ratio": 0.26, "elastically_stable": true, "elastic_constants_GPa": {"C11": 177, "C12": 97.1, "C13": 33.6, "C33": 86.4, "C44": 28.3, "C66": 93.4}, "density_g_per_cm3": 8.94, "hydrostatic_bulk_modulus_GPa": 68.6, "bulk_modulus_bounds_GPa": [68.6, 85.5], "shear_modulus_bounds_GPa": [38.4, 48.4], "universal_anisotropy_index": 1.5, "bulk_over_shear_modulus": 1.77, "young_moduli_along_x_y_z_GPa": [121, 121, 78.2], "linear_compressibilities_along_x_y_z_per_TPa": [2.46, 2.46, 9.66], "longitudinal_sound_speed_km_per_s": 3.88, "transverse_sound_speed_km_per_s": 2.2, "mean_sound_speed_km_per_s": 2.45, "debye_temperature_K": 283, "minimum_lattice_thermal_conductivity_W_per_m_K": 0.7}, "ground_state": {"method": "r²SCAN", "program": "dft", "energy_above_hull_meV_per_atom": 0, "magnetic_order": "none"}, "run_times": {"this_property": ["r²SCAN relaxation in a fixed cell for the elastic constants, 5 runs (8 atoms, 128 k-points): from 8 s (1 step) to 25 s (5 steps) on 4 vCPUs (AMD EPYC), summing to 93 s."]}}